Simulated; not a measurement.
{"material": "amorphous SiO₂/largely crystalline HfO₂ with an oxide layer of 75% Ca and 25% Sr", "family": "dipole layers between amorphous silica and largely crystalline hafnia", "design": {"dopant": "Sr", "codopant": "Ca", "share": 75}, "added_cations_1e14_per_cm2": {"Ca": 5.44, "Sr": 1.81}, "method": "Learned potentials made this structure. NEP89 quenched the two films, and PET-MAD relaxed them, and then, with every mass set to 25 u, melted the middle of the stack at 5000 K, held it at 3200 K for 4.5 ps, cooled it to 1400 K in 9 ps and then to 100 K, and relaxed it. r²SCAN at 500 eV (PAW, Γ point, dipole correction) then relaxed it for up to 12 steps, towards 0.12 eV/Å. Atoms tagged 0 stayed where the potentials put them, and those tagged 2 moved as one body. The undoped stacks' and crystalline oxides' values were calculated beforehand in the DFT code, with the same PAW files. A threshold shift is the vacuum step of a blank, which is the same stack with a layer of HfO₂, less this stack's.", "check_against_measurements": "This method missed its check: for six elements, differences between mean shifts were 0.32 V off, where 0.25 was allowed and predicting no change gives 0.44. That supports a large change's direction, and not its size. The other quantities are unchecked. No measured shift was compared for Ca. Measured with Sr alone, in other stacks: the most negative of five caps of unknown dose (Kirsch et al., Applied Physics Letters, 2008), whose shifts were 0.25 to 0.6 V in size (Sivasubramani et al., VLSI Symposium 2007).", "limits": "There is no silicon channel, gate metal or fixed charge, and the layer was put at the interface by hand. The potentials have no explicit long-range electrostatics. PET-MAD's energies favour large dipoles more than r²SCAN's do, so it probably exaggerates differences between layers. The slab's free faces can set its gap. The melt's height is fixed by an assumed volume for each oxide, which the added thickness mostly repeats.", "note": "This is one small glass. Its step scatters from glass to glass by 0.6 to 1.2 V, depending on the layer, so only the mean of many is a prediction. A state's shares are as the DFT code divides it among the atoms, and another division would give other shares.", "zero_of_the_shifts": "The blank only adds HfO₂ to HfO₂, which should shift nothing, yet its vacuum step lies 0.26 ± 0.05 V from that of the stack with no layer, for an unknown cause. So the zero of these shifts is unsure by about that much, and those from the blank were mostly more negative than the measured ones.", "threshold_shift_of_all_cells_V": {"mean": -0.994, "standard_error": 0.088, "cells": 128, "mean_from_the_stack_with_no_layer": -0.729}, "r2SCAN": {"vacuum_step_hafnia_less_silica_eV": -0.557, "slab_gap_eV": 4.083, "highest_filled_state_shares": {"Si": 0.0, "O": 0.93, "Hf": 0.04, "Ca": 0.01, "Sr": 0.02}, "lowest_empty_state_shares": {"Si": 0.05, "O": 0.53, "Hf": 0.11, "Ca": 0.26, "Sr": 0.05}, "threshold_shift_V": -0.97, "largest_force_left_eV_per_angstrom": 0.572, "dopants": {"Ca": {"effective_coordination_number": 5.27, "oxygen_bond_angstrom": 2.342, "share_of_its_oxygens_on_Si": 0.46, "share_of_its_oxygens_on_Hf": 0.62}, "Sr": {"effective_coordination_number": 4.83, "oxygen_bond_angstrom": 2.533, "share_of_its_oxygens_on_Si": 0.55, "share_of_its_oxygens_on_Hf": 0.45}}, "Si_O_Si_bridges": 43, "oxygens_on_one_Si": 10, "O_O_bonds": 0}, "structure_from_the_learned_potentials": {"cell_angstrom": [10.5, 10.5, 29.0], "elements": "Si Si O O Si O Si O Si Si O O O O O O Si O O Si O O Si O O O O O Si O O O O Si O O Si Si O O Si O Si Si O O Si Si O O O O O O Si O O O O O O O Si O O Si O Si Si O O Si O O O Hf Hf O Hf Hf O Hf Hf O O O O O O Hf O O O O O O O O O Hf Hf O O O Hf Hf O O O Hf O O O O Hf O Hf O O Hf Hf O Hf Hf Hf Hf O O O O O Hf O Hf O O O O O Hf O O O Hf Ca O Sr Ca O Ca O Ca Ca O O O Ca Sr O O", "tags": "1010111100011110001000011011000000011001111000111010100111000110000100011122122211121221221112212221211211121222212111221211212111222211212111221111111111111111", "positions_angstrom": [[9.198, 6.606, 12.073], [3.743, 7.962, 6.296], [2.776, 9.349, 11.483], [6.683, 7.696, 8.191], [0.569, 4.054, 12.108], [1.176, 7.711, 9.695], [6.637, 0.033, 12.287], [2.724, 5.681, 9.394], [7.82, 4.75, 7.349], [2.595, 2.684, 7.625], [5.491, 1.182, 6.462], [6.762, 1.637, 12.611], [7.69, 6.425, 12.707], [8.061, 9.807, 12.419], [6.037, 10.272, 10.794], [7.615, 5.301, 8.867], [2.109, 6.927, 8.605], [10.08, 1.79, 8.462], [5.087, 6.949, 12.819], [6.416, 6.373, 9.075], [4.412, 10.348, 8.424], [3.906, 3.559, 7.945], [4.159, 0.345, 6.888], [9.934, 7.9, 12.757], [5.7, 9.718, 13.398], [9.396, 4.462, 7.186], [6.04, 4.415, 12.564], [3.901, 1.16, 10.689], [6.806, 7.455, 6.579], [1.114, 6.364, 7.473], [6.284, 1.548, 8.959], [2.072, 2.208, 9.062], [2.573, 7.153, 5.444], [4.028, 4.717, 9.065], [5.128, 5.672, 8.413], [0.18, 3.244, 10.713], [10.072, 8.118, 9.726], [6.64, 1.864, 7.393], [7.368, 5.939, 6.324], [9.228, 6.935, 10.478], [2.555, 0.395, 11.464], [6.201, 6.579, 10.639], [9.639, 9.481, 12.31], [9.496, 8.738, 6.651], [3.752, 9.564, 5.996], [1.523, 3.654, 6.952], [6.342, 2.998, 13.508], [0.632, 2.002, 9.745], [4.496, 4.153, 10.447], [0.493, 5.216, 5.256], [2.01, 4.73, 12.12], [6.892, 3.44, 7.116], [3.631, 8.528, 14.303], [9.544, 8.254, 8.212], [1.056, 6.641, 5.881], [9.954, 5.233, 12.351], [9.916, 9.415, 10.682], [1.112, 0.833, 10.766], [3.296, 7.754, 7.86], [2.926, 1.389, 6.735], [8.011, 1.134, 6.996], [2.541, 1.159, 12.937], [6.214, 5.974, 12.116], [10.473, 7.84, 5.699], [5.292, 7.533, 5.963], [9.605, 1.288, 6.968], [10.063, 10.273, 6.586], [5.133, 0.608, 9.709], [0.107, 3.94, 6.248], [7.954, 8.522, 6.109], [10.096, 2.412, 5.859], [5.173, 8.213, 13.95], [3.525, 9.474, 19.155], [0.604, 9.068, 20.09], [1.911, 3.949, 21.927], [8.63, 0.448, 23.309], [0.632, 1.444, 14.482], [4.629, 7.454, 21.734], [3.384, 0.45, 23.318], [6.044, 2.2, 22.208], [5.438, 5.718, 19.992], [1.723, 9.001, 18.39], [1.767, 2.204, 17.986], [9.881, 3.953, 21.723], [0.692, 2.114, 20.024], [9.88, 0.451, 21.727], [4.68, 2.204, 23.685], [6.054, 0.209, 17.792], [4.629, 0.454, 21.731], [0.797, 5.7, 22.209], [8.393, 7.289, 17.757], [5.905, 9.163, 20.072], [8.215, 4.692, 17.073], [9.878, 7.452, 21.724], [1.91, 7.452, 21.929], [0.493, 5.792, 20.038], [9.928, 2.203, 23.683], [7.488, 9.201, 23.733], [7.487, 5.696, 23.738], [7.292, 9.095, 17.922], [6.044, 9.2, 22.211], [5.795, 4.105, 17.967], [0.329, 7.392, 18.115], [2.237, 2.201, 23.744], [9.529, 7.325, 19.681], [9.906, 0.506, 19.622], [1.716, 5.739, 16.274], [2.238, 9.201, 23.743], [0.515, 3.795, 17.771], [3.382, 7.451, 23.32], [7.159, 0.45, 21.917], [4.63, 3.958, 21.733], [1.909, 0.451, 21.93], [2.968, 7.121, 18.463], [0.797, 2.2, 22.212], [5.826, 2.188, 20.122], [7.049, 5.703, 18.304], [2.858, 4.168, 18.797], [9.929, 9.197, 23.683], [8.633, 7.447, 23.31], [1.551, 5.535, 18.223], [7.486, 2.198, 23.732], [4.958, 0.469, 19.448], [4.602, 7.621, 19.599], [0.796, 9.2, 22.212], [9.932, 8.018, 16.339], [7.16, 3.951, 21.918], [8.248, 5.758, 19.861], [3.618, 1.81, 18.748], [0.877, 0.356, 18.157], [7.156, 7.448, 21.925], [3.382, 3.95, 23.32], [9.928, 5.698, 23.68], [8.632, 3.948, 23.308], [9.505, 6.562, 15.192], [4.891, 2.572, 14.062], [4.679, 5.701, 23.695], [2.11, 1.658, 15.97], [2.236, 5.701, 23.739], [4.659, 3.749, 19.5], [10.444, 10.402, 13.335], [8.616, 9.274, 19.423], [4.681, 9.203, 23.689], [6.042, 5.698, 22.216], [3.671, 3.191, 12.143], [0.428, 3.135, 13.452], [2.522, 7.186, 12.104], [3.87, 0.636, 14.644], [5.86, 7.481, 18.027], [3.298, 7.259, 16.095], [8.654, 1.742, 18.916], [7.449, 5.773, 15.059], [9.501, 3.776, 19.525], [7.409, 3.495, 14.569], [9.827, 2.061, 15.686], [1.41, 8.78, 16.394], [10.294, 4.403, 15.632], [7.609, 2.269, 16.776], [5.948, 7.547, 15.179], [8.575, 9.501, 16.466]]}, "structure_after_r2SCAN": {"cell_angstrom": [10.5, 10.5, 29.0], "elements": "Si Si O O Si O Si O Si Si O O O O O O Si O O Si O O Si O O O O O Si O O O O Si O O Si Si O O Si O Si Si O O Si Si O O O O O O Si O O O O O O O Si O O Si O Si Si O O Si O O O Hf Hf O Hf Hf O Hf Hf O O O O O O Hf O O O O O O O O O Hf Hf O O O Hf Hf O O O Hf O O O O Hf O Hf O O Hf Hf O Hf Hf Hf Hf O O O O O Hf O Hf O O O O O Hf O O O Hf Ca O Sr Ca O Ca O Ca Ca O O O Ca Sr O O", "tags": "1010111100011110001000011011000000011001111000111010100111000110000100011122122211121221221112212221211211121222212111221211212111222211212111221111111111111111", "positions_angstrom": [[9.224, 6.391, 12.009], [3.743, 7.962, 6.296], [2.945, 9.174, 11.432], [6.683, 7.696, 8.191], [0.619, 3.852, 12.114], [1.173, 7.687, 9.696], [6.657, -0.106, 12.178], [2.726, 5.686, 9.399], [7.82, 4.75, 7.349], [2.595, 2.684, 7.625], [5.491, 1.182, 6.462], [6.806, 1.505, 12.409], [7.707, 6.158, 12.558], [8.039, 9.631, 12.461], [6.118, 10.125, 10.667], [7.615, 5.301, 8.867], [2.109, 6.927, 8.605], [10.08, 1.79, 8.462], [5.181, 6.745, 12.96], [6.416, 6.373, 9.075], [4.412, 10.348, 8.424], [3.906, 3.559, 7.945], [4.159, 0.345, 6.888], [9.885, 7.706, 12.723], [5.641, 9.636, 13.251], [9.396, 4.462, 7.186], [5.989, 4.244, 12.531], [3.971, 1.061, 10.679], [6.806, 7.455, 6.579], [1.114, 6.364, 7.473], [6.284, 1.548, 8.959], [2.072, 2.208, 9.062], [2.573, 7.153, 5.444], [4.028, 4.717, 9.065], [5.128, 5.672, 8.413], [0.225, 2.983, 10.77], [10.054, 8.024, 9.708], [6.64, 1.864, 7.393], [7.368, 5.939, 6.324], [9.251, 6.802, 10.42], [2.626, 0.208, 11.384], [6.108, 6.553, 10.638], [9.595, 9.273, 12.264], [9.496, 8.738, 6.651], [3.752, 9.564, 5.996], [1.523, 3.654, 6.952], [6.406, 2.801, 13.386], [0.669, 1.835, 9.728], [4.467, 4.202, 10.48], [0.493, 5.216, 5.256], [2.072, 4.514, 12.139], [6.892, 3.44, 7.116], [3.772, 8.349, 14.417], [9.544, 8.254, 8.212], [1.056, 6.641, 5.881], [10.022, 5.042, 12.168], [9.816, 9.306, 10.647], [1.222, 0.557, 10.566], [3.296, 7.754, 7.86], [2.926, 1.389, 6.735], [8.011, 1.134, 6.996], [2.551, 0.991, 12.83], [6.196, 5.797, 12.057], [10.473, 7.84, 5.699], [5.292, 7.533, 5.963], [9.605, 1.288, 6.968], [10.063, 10.273, 6.586], [5.187, 0.544, 9.687], [0.107, 3.94, 6.248], [7.954, 8.522, 6.109], [10.096, 2.412, 5.859], [5.284, 8.148, 13.941], [3.341, 8.878, 18.716], [0.331, 8.449, 19.7], [1.662, 3.313, 21.511], [8.381, -0.188, 22.892], [0.613, 1.146, 14.33], [4.38, 6.818, 21.317], [3.134, -0.186, 22.902], [5.795, 1.564, 21.792], [5.238, 5.089, 19.59], [1.518, 8.433, 18.048], [1.559, 1.66, 17.801], [9.632, 3.316, 21.306], [0.449, 1.488, 19.637], [9.631, -0.185, 21.31], [4.43, 1.567, 23.268], [5.85, -0.432, 17.275], [4.38, -0.182, 21.314], [0.548, 5.064, 21.792], [8.103, 6.606, 17.125], [5.669, 8.525, 19.677], [8.101, 4.003, 16.964], [9.629, 6.815, 21.307], [1.661, 6.816, 21.512], [0.228, 5.199, 19.627], [9.679, 1.567, 23.266], [7.239, 8.565, 23.316], [7.238, 5.06, 23.321], [7.091, 8.427, 17.078], [5.795, 8.564, 21.794], [5.563, 3.486, 17.553], [0.085, 6.838, 17.731], [1.988, 1.564, 23.328], [9.264, 6.79, 19.276], [9.618, -0.146, 19.19], [1.416, 5.265, 15.947], [1.989, 8.565, 23.327], [0.321, 3.218, 17.444], [3.133, 6.814, 22.904], [6.91, -0.186, 21.501], [4.38, 3.322, 21.317], [1.66, -0.186, 21.514], [2.727, 6.52, 18.124], [0.548, 1.564, 21.796], [5.663, 1.546, 19.701], [6.799, 5.087, 17.968], [2.638, 3.563, 18.457], [9.68, 8.56, 23.267], [8.384, 6.81, 22.893], [1.321, 4.945, 17.888], [7.237, 1.562, 23.315], [4.828, -0.178, 19.007], [4.406, 7.009, 19.181], [0.547, 8.563, 21.795], [9.914, 7.421, 15.891], [6.911, 3.314, 21.502], [7.989, 5.257, 19.508], [3.453, 1.21, 18.438], [0.675, -0.245, 17.804], [6.907, 6.812, 21.508], [3.133, 3.314, 22.903], [9.679, 5.061, 23.264], [8.383, 3.311, 22.891], [9.389, 5.996, 14.733], [5.013, 2.305, 14.026], [4.43, 5.065, 23.278], [2.03, 1.205, 15.792], [1.987, 5.065, 23.323], [4.454, 3.09, 19.103], [10.552, 10.131, 13.165], [8.361, 8.641, 18.792], [4.432, 8.567, 23.273], [5.793, 5.062, 21.8], [3.731, 3.0, 12.125], [0.414, 2.925, 13.426], [2.686, 6.939, 11.882], [3.841, 0.385, 14.624], [5.569, 6.807, 17.54], [3.045, 6.716, 15.801], [8.415, 1.143, 18.525], [7.33, 5.542, 14.914], [9.224, 3.208, 19.106], [7.535, 3.302, 14.369], [9.655, 1.537, 15.419], [1.33, 8.203, 16.032], [9.921, 3.855, 15.402], [7.388, 1.714, 16.443], [6.337, 7.744, 15.097], [8.695, 8.967, 16.009]]}, "run_times": ["melt and quench of 2 cells with the learned potential PET-MAD, 64 runs (160 atoms): 1,913 to 5,039 s each on 4 vCPUs (AMD EPYC, Intel Xeon).", "r²SCAN relaxation, 128 runs (160 atoms): 140 to 830 s each on 16 vCPUs (AMD EPYC, Intel Xeon).", "HSE06 single point, 4 runs (160 atoms): 437 to 638 s each on 16 vCPUs (AMD EPYC)."]}